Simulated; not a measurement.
{"material": "amorphous Hf₃₀Nb₂₇Ti₂₃La₂₀ oxide", "nominal_atomic_percent": {"Hf": 9.88, "La": 6.59, "Nb": 8.9, "O": 67.05, "Ti": 7.58}, "how_its_cells_were_made": "The learned potential PET-MAD-S 1.6 cooled 6 melts of about 102 atoms (starting temperature 4100 to 4500 K) at 91 to 99 K/ps, with its pressure corrected to DFT's, to 45% of their starting temperature, and then to 300 K in a few ps. VASP, in r²SCAN+rVV10 without spin, then relaxed each glass's atoms and volume at 0 K. Springs kept the hot anions from pairing. So fast a quench leaves more disorder than a real glass has, and the composition may really crystallise or unmix.", "cell": "Number 1 of 6. One cell's values scatter about the glass's.", "atoms_in_the_cell": {"Hf": 10, "La": 7, "Nb": 9, "O": 69, "Ti": 8}, "structure": {"method": "A learned potential's quench, last relaxed in r²SCAN+rVV10 by our DFT code.", "cubic_cell_side_angstrom": 11.082, "positions_angstrom": {"Hf": [[5.99, 7.14, 1.41], [9.94, 10.05, 4.39], [4.44, 1.25, 0.39], [6.58, 10.65, 9.61], [5.19, 8.86, 6.24], [6.24, 6.73, 9.19], [0.33, 4.7, 1.22], [2.79, 6.64, 7.49], [4.34, 9.47, 2.96], [2.04, 3.52, 4.28]], "La": [[10.85, 10.05, 8.28], [1.61, 7.83, 1.54], [3.64, 4.65, 10.34], [9.71, 2.43, 3.6], [10.82, 6.47, 4.6], [7.49, 0.62, 6.34], [7.44, 0.09, 2.0]], "Nb": [[8.32, 4.91, 0.11], [8.34, 8.19, 6.94], [4.88, 3.38, 5.9], [5.77, 3.77, 2.65], [10.52, 6.59, 8.9], [0.99, 3.74, 7.29], [3.92, 6.22, 4.09], [7.97, 4.51, 5.68], [1.48, 1.36, 10.04]], "O": [[8.16, 10.11, 10.96], [1.16, 10.48, 5.93], [8.4, 7.12, 8.8], [8.76, 9.33, 2.95], [8.61, 2.82, 6.13], [8.44, 6.04, 6.56], [0.67, 2.4, 5.63], [4.13, 3.79, 4.03], [6.3, 4.44, 4.71], [8.43, 3.06, 10.24], [5.58, 10.33, 7.67], [0.39, 8.68, 3.97], [7.03, 9.41, 5.58], [11.02, 6.31, 2.27], [1.75, 7.63, 5.99], [7.42, 6.76, 2.95], [5.35, 7.76, 4.44], [6.22, 3.81, 7.27], [8.26, 9.57, 8.44], [2.2, 0.84, 0.74], [0.73, 3.41, 2.77], [1.91, 5.6, 0.47], [4.75, 0.14, 2.04], [3.03, 3.08, 6.3], [5.29, 6.18, 10.91], [4.54, 3.06, 1.43], [10.27, 7.79, 7.33], [9.51, 1.23, 1.44], [3.06, 2.31, 10.01], [6.37, 8.56, 10.02], [1.06, 4.8, 5.68], [4.16, 8.14, 1.46], [3.31, 0.59, 7.18], [5.0, 5.74, 2.58], [5.43, 2.97, 9.94], [3.94, 5.77, 5.93], [0.43, 9.79, 1.09], [3.59, 8.64, 7.64], [0.46, 2.9, 10.98], [6.91, 4.69, 1.35], [7.25, 1.28, 8.6], [1.9, 10.7, 9.24], [1.04, 2.05, 8.16], [0.01, 0.38, 3.48], [3.82, 9.81, 5.03], [6.44, 7.57, 7.26], [6.34, 9.06, 2.42], [8.55, 0.52, 4.26], [7.02, 2.49, 2.89], [4.4, 6.22, 8.56], [2.6, 1.48, 4.23], [9.47, 10.15, 6.38], [4.5, 10.88, 9.95], [8.99, 7.99, 5.05], [5.48, 1.76, 5.54], [10.68, 4.83, 8.01], [2.95, 7.81, 3.68], [2.28, 5.47, 3.54], [6.39, 0.88, 0.09], [10.3, 8.31, 10.01], [2.29, 4.71, 8.22], [9.47, 3.87, 1.29], [9.15, 4.7, 4.27], [7.89, 6.93, 0.28], [10.12, 5.6, 10.59], [1.24, 7.02, 8.84], [2.36, 9.98, 2.83], [7.27, 4.96, 9.53], [10.57, 0.79, 9.93]], "Ti": [[2.05, 1.08, 5.85], [7.46, 8.25, 3.8], [9.82, 2.1, 11.04], [6.84, 3.07, 9.0], [1.12, 11.03, 2.05], [1.96, 9.07, 4.92], [3.65, 10.42, 8.35], [8.47, 8.47, 10.31]]}}, "density": {"method": "The volume that VASP's r²SCAN+rVV10 gave after the learned potential's quench.", "known_error": "It was 4% from the measured density (root mean square) in 45 oxide glasses and dense films.", "g_per_cm3": 6.2}, "thermal_conductivity": {"method": "Calculated by the harmonic theory of Allen and Feldman, in r²SCAN+rVV10 without spin, by our plane-wave PAW DFT code. That relaxed the cell's atoms again at its volume, to 0.003 eV/Å, and found its force constants by perturbation theory, at 500 eV and Γ. They were interpolated to 4×4×4 wavevectors, with the long-ranged forces of the Born charges. A mode's diffusivity sums its couplings to the others by the heat flux, and we gave that sum's delta function a Gaussian's standard deviation of 1.1 meV, which is four spacings of the lower half of the modes. The modes have Bose–Einstein statistics, and the structure is frozen at every temperature. Anharmonicity, the long free paths of sound waves, any electrons' heat and a film's interfaces are left out.", "known_error": "It usually reads low, and it failed its check on films. For about 55 bulk oxide glasses at room temperature, it gave a median 0.8 of the measured value, and 0.65 to 1.1 for eight in ten. About a quarter of those were measured as diffusivities, which we multiplied by our own heat capacities. For 19 oxide and nitride films the median was 0.8 too, but that range was 0.5 to 1.6, and it predicted the changes between one laboratory's films no better than assuming none. In–Zn and In–Ga–Zn oxides read 0.45 to 0.75, and no oxide of Hf or Zr could be checked. Other temperatures are nearly unchecked, and the cold values can be much lower still, as Si₃N₄'s was at 100 K.", "at_300_k_w_per_m_k": 0.778, "along_x_y_and_z_at_300_k_w_per_m_k": [0.776, 0.787, 0.772], "by_temperature_w_per_m_k": {"100 K": 0.376, "150 K": 0.523, "200 K": 0.635, "250 K": 0.718, "300 K": 0.778, "400 K": 0.855, "500 K": 0.899, "600 K": 0.925}}, "dielectric_response": {"method": "Perturbation theory in r²SCAN+rVV10 by our DFT code, on a shifted 2×2×2 mesh, with the ions' part from the harmonic modes at Γ. One soft mode can dominate that part in a cell.", "known_error": "These weren't themselves checked against measurements. In 356 oxide cells both constants were a median 2% above those of a method in VASP, whose static constant erred by about 25% against measured oxides. That one was 1.6 to 1.8 times too high for five of nine films with much La or Zr, and only 0.4 to 0.6 of the four highest measured constants, those of Nb₂O₅, SrTa₂O₆, LaLuO₃ and a bismuth borate.", "electronic_dielectric_constant": 4.55, "static_dielectric_constant": 22.6, "mean_born_charges_e": {"Hf": 5.11, "La": 4.45, "Nb": 5.8, "O": -2.47, "Ti": 4.52}}, "run_times": ["r²SCAN+rVV10 relaxation, perturbation theory with a field and Allen–Feldman sums in our DFT code (103 atoms): 749 s on 16 vCPUs (AMD EPYC)."]}